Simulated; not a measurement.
{"formula": "NiRu2Ir9", "space_group": "P4/mmm", "property": "Bader charges", "method": {"name": "r²SCAN, with Bader's analysis of the density", "program": "our DFT code", "known_error": "In our tests on over 100 crystals, our DFT code's and VASP's mean charges of an element differed by 0.01 e in the median, and by about 0.3 e at most, in perchlorates, where our DFT code's match a calculation with all the electrons."}, "notes": ["A Bader charge is not an oxidation state: in a salt it's usually smaller, and in an alloy it also counts how the atoms share the space.", "Our own script averages the atoms' charges, and gives any maximum of the density on a bond between two like atoms of a non-metal or metalloid to those atoms.", "Electrons between the atoms, as in an electride, count as an atom's unless the density has a maximum there.", "The values leave out spin–orbit coupling."], "caution": "The crystal's structure or ground state is in some doubt; see the notes after the results.", "values": {"mean_charges_e": {"Ni": 0.36, "Ru": 0.4, "Ir": -0.13}, "mean_basin_volumes_Å3": {"Ni": 9.7, "Ru": 12.3, "Ir": 14.6}}, "structure": {"cell": {"a": 3.809, "c": 11.442}, "sites": [["Ni", "1a", 0, 0, 0], ["Ru", "2g", 0, 0, 0.3275], ["Ir", "1c", 0.5, 0.5, 0], ["Ir", "2e", 0, 0.5, 0.5], ["Ir", "2h", 0.5, 0.5, 0.3341], ["Ir", "4i", 0, 0.5, 0.166]], "relaxed_in": "r²SCAN", "starting_structure": "a calculated one from the Alexandria database"}, "ground_state": {"method": "r²SCAN", "program": "our DFT code", "energy_above_hull_meV_per_atom": 14, "magnetic_order": "ferromagnetic", "kind_of_order_is_decided_in_this_method": false}, "notes_on_the_results": {"notes": ["The remaining notes are on the crystal's structure and ground state.", "The magnetic order is undecided, since the lowest states are too close to rank with confidence. DFT often gives a metal weak moments that the real one lacks, so this one's may not be real."]}, "run_times": {"this_property": ["Our DFT code, r²SCAN single point with Bader charges (12 atoms, 486 k-points, spin-polarised): 20 s on 16 vCPUs (AMD EPYC)."]}}